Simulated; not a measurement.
{"formula": "TlScTe2", "space_group": "P6_3/mmc", "property": "electric field gradients and quadrupole couplings", "method": {"name": "r²SCAN+rVV10", "program": "dft", "known_error": "In our tests on 74 crystals, 83 quadrupole couplings of various elements lay typically 10% from the measured ones, and within 25% four times in five, though small ones can be far off."}, "notes": ["The gradients are for atoms at rest. Vzz is the tensor's principal value of largest size. A coupling is the size of eQVzz/h, for the isotope's tabulated quadrupole moment Q (Stone, IAEA, INDC(NDS)-0833, 2021).", "Spin–orbit coupling is left out, which can move the gradients at and beside Tl and Te. In our tests it moved some heavy elements' by next to nothing, and Bi's in Bi₂Se₃ by over half.", "We haven't compared a gradient at Tl with measurement, so the known error doesn't cover it.", "The remaining notes are on the crystal's structure and ground state.", "The ground state's two gaps alone don't show whether spin–orbit coupling has inverted the bands.", "With spin–orbit coupling a gap in r²SCAN+rVV10 is usually too narrow, unless the bands are inverted, so it needn't be nearer the real one than the gap without."], "caution": "The crystal's structure or ground state is in some doubt; see the notes after the results.", "values": {"sites": {"Tl": {"Vzz_1e21_V_per_m2": -6.65, "asymmetry": 0.0}, "Sc": {"Vzz_1e21_V_per_m2": -0.47, "asymmetry": 0.0, "Vzz_axis": "along c", "isotope": "45Sc", "quadrupole_coupling_size_MHz": 2.49, "highest_NQR_line_MHz": 0.534}, "Te": {"Vzz_1e21_V_per_m2": 3.42, "asymmetry": 0.0}}}, "structure": {"cell": {"a": 4.204, "c": 16.247}, "sites": [["Tl", "2c", "1/3", "2/3", 0.25], ["Sc", "2a", 0, 0, 0], ["Te", "4f", "1/3", "2/3", 0.602]], "relaxed_in": "r²SCAN+rVV10", "starting_structure": "a guess, made by putting other elements into another crystal's structure, and relaxing or resizing it with learned potentials"}, "ground_state": {"method": "r²SCAN+rVV10", "program": "dft", "energy_above_hull_meV_per_atom": 0, "magnetic_order": "none"}, "notes_on_the_results": {"notes": ["The remaining notes are on the crystal's structure and ground state.", "In r²SCAN+rVV10, a gap as narrow as this crystal's is often half the real one, or less."]}, "run_times": {"this_property": ["r²SCAN+rVV10 single point with electric field gradients (8 atoms, 243 k-points): 16 s on 4 vCPUs (Intel Xeon)."]}}